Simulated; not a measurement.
{"formula": "La2Co5Zn5", "space_group": "Pmmm", "property": "altermagnetism and spin splitting", "method": {"name": "r²SCAN", "program": "dft", "known_error": "Its classing of a given order agreed with a second analysis for all 137 antiferromagnets in our tests, so it is as sure as the calculated order and structure."}, "notes": ["The remaining notes are on the crystal's structure and ground state.", "r²SCAN puts the magnetic metals Cr, Fe and Co too low in energy beside many of their compounds, so one that has been made can seem unstable, most of all where that element is among its competing phases.", "r²SCAN can give a metal moments that are too large, or that the real one lacks, and can choose the wrong order."], "structure": {"cell": {"a": 4.17, "b": 5.072, "c": 9.136}, "sites": [["La", "1a", 0, 0, 0], ["La", "1g", 0, 0.5, 0.5], ["Co", "1d", 0.5, 0, 0.5], ["Co", "4v", 0.5, 0.2488, 0.2585], ["Zn", "1f", 0.5, 0.5, 0], ["Zn", "2q", 0, 0, 0.3285], ["Zn", "2r", 0, 0.5, 0.1775]], "relaxed_in": "r²SCAN", "starting_structure": "a guess, made by putting other elements into a known structure and scaling its cell"}, "values": {"is_altermagnet": false, "largest_spin_moment_within_a_sphere_μB": 1.9}, "ground_state": {"method": "r²SCAN", "program": "dft", "energy_above_hull_meV_per_atom": 107, "magnetic_order": "antiferromagnetic"}, "notes_on_the_results": {"notes": ["In the calculated order, spins are parallel out to 2.55 Å, and opposed in all of the Co1–Co1 pairs at 4.17 Å and in all of the Co2–Co2 pairs at 4.17 Å. An element's sites are numbered as they come in the structure. The real crystal's pattern can be another.", "It isn't an altermagnet, since a translation takes one spin's atoms to the other's, which makes the two spins' bands the same at every k-point. None of the orders that were searched is one."]}}